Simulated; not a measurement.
{"formula": "Ba3Al2N4", "space_group": "Pnna", "property": "vacancy", "of": {"defect": "Al vacancy", "charge": 0}, "method": {"name": "r²SCAN supercell, relaxed in a fixed cell", "program": "dft", "known_error": "In 25 pure metals the vacancy's energy was 0.3 eV from the measured one on average and up to 1.1 eV off, and five vacancies other than O's in compounds with a gap were 0.2 to 1.1 eV too low; no alloy or metallic compound was checked, and of magnetic compounds only two oxides, whose O vacancies were 0.3 and 0.9 eV too high."}, "notes": ["Only the neutral defect was calculated, though in a crystal with a gap a charged one may cost less.", "An element's sites are numbered in the order in which the structure lists them.", "The remaining notes are on the crystal's structure and ground state.", "The gap in r²SCAN is typically 20 to 30% too narrow, by our tests."], "values": {"formation_energy_with_its_atom_put_in_its_element_eV": null, "element_as": null, "change_of_net_moment_muB": null}, "structure": {"cell": {"a": 6.208, "b": 10.192, "c": 10.07}, "sites": [["Ba", "4c", 0.25, 0, 0.0925], ["Ba", "8e", 0.1174, 0.156, 0.4144], ["Al", "4c", 0.25, 0, 0.7682], ["Al", "4d", 0.6736, 0.25, 0.25], ["N", "8e", 0.0354, 0.0991, 0.6721], ["N", "8e", 0.1436, 0.6452, 0.633]], "relaxed_in": "r²SCAN", "starting_structure": "a calculated one from the Materials Project"}, "ground_state": {"method": "r²SCAN", "program": "dft", "energy_above_hull_meV_per_atom": 0, "magnetic_order": "none"}, "notes_on_the_results": {"notes": ["Its energy isn't settled. Of the 45 atoms over 5.0 Å away, it moves 28 by more than the 0.5 Å that is allowed. The largest such move is Ba's 1.05 Å, so the supercell may be too small for it, or the crystal unstable. In a supercell of 72 atoms that repeats every 11.8 Å, the calculation gave 6.44 eV for the vacancy on Al2, against fcc Al (space group Fm-3m). The cell's net moment changed by 1.00 μB. A lone vacancy's energy in this crystal may be very different, so nothing here counts as a value. A learned potential (PET-OMat) gave DFT its first guess. 12 further starting structures for DFT had a new bond between two of the vacancy's anions, or one anion moved into the empty site. Those gave no clearly lower form."]}, "run_times": {"this_property": ["The learned potential PET-OMat, relaxations of a supercell with a vacancy (71 atoms, 2 defect positions): 64 s on 16 vCPUs (AMD EPYC).", "r²SCAN relaxation in a fixed cell, 37 runs (4 k-points): from 14 s (71 atoms, 5 steps) to 98 s (71 atoms, spin-polarised, 15 steps) on 16 vCPUs, summing to 26 min.", "r²SCAN single point, 48 runs: from 16 s (71 atoms, 4 k-points, spin-polarised) to 77 s (72 atoms, 16 k-points) on 16 vCPUs, summing to 21 min.", "r²SCAN single point, 2 runs (36 atoms): 16 s (8 k-points) and 30 s (32 k-points) on 4 vCPUs (AMD EPYC).", "Together these used 13 vCPU-hours.", "Its runs, timed or not, include those on the perfect crystal, but not any shared ones behind its element's energy."]}}